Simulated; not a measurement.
{"formula": "Hg2Sb3Br", "space_group": "C2/c", "property": "refractive index and optical absorption", "method": {"name": "r²SCAN+rVV10 by independent particles, moved to HSE06's gap, without excitons, local fields, phonons or spin–orbit coupling", "program": "dft", "known_error": "In our tests on 54 crystals with direct gaps over 1.2 eV, it missed the refractive index measured below the gap by 3% on average, while Abbe numbers were about a quarter too high, and absorption near the edge was often only half the measured."}, "notes": ["If p, d or f levels of Hg and Sb form a band edge, spin–orbit coupling mixes them, which can brighten a weak or forbidden transition, though not one that parity forbids.", "The onsets share the error of HSE06's gap. In our tests on 150 semiconductors to which it gave 1 to 4 eV, HSE06 missed the measured gap by 0.3 eV on average, and was up to about 1 eV too narrow in ionic ones.", "Coordinates of k are in the reciprocal axes of the conventional cell.", "The remaining notes are on the crystal's structure and ground state.", "Without spin–orbit coupling, a narrow gap in r²SCAN+rVV10 of a compound of Sb, Te, Hg or Tl can be too wide as well as too narrow."], "caution": "The crystal's structure or ground state is in some doubt; see the notes after the results.", "structure": {"cell": {"a": 8.236, "b": 10.341, "c": 9.028, "beta": 102.19}, "sites": [["Hg", "8f", 0.2267, 0.1406, 0.1503], ["Sb", "4e", 0, 0.2915, 0.25], ["Sb", "8f", 0.1572, 0.4453, 0.4975], ["Br", "4e", 0, 0.8403, 0.25]], "relaxed_in": "r²SCAN+rVV10", "starting_structure": "a calculated one, made by putting other elements into a structure from the Materials Project or the Crystallography Open Database and relaxing it with the learned potential PET-OMat"}, "values": {"refractive_index_at_long_wavelengths": 3.58, "electronic_permittivity": 12.8, "refractive_index_at_589_nm": 4.76, "refractive_index_at_589_nm_by_polarisation": {"at 10° from c": 4.45, "nearly perpendicular to the bc plane": 4.8, "along b": 5.03}, "birefringence_at_long_wavelengths": 0.271, "birefringence_at_589_nm": 0.578, "abbe_number": null, "onset_of_direct_absorption_at_1_per_μm_eV": 1.53, "onset_above_band_gap_eV": 0.3, "onset_of_direct_absorption_at_10_per_μm_eV": 1.77, "direct_absorption_at_589_nm_per_μm": 22, "efficiency_of_an_ideal_solar_cell_0.5_μm_thick_by_direct_absorption_percent": 24.3}, "ground_state": {"method": "r²SCAN+rVV10", "program": "dft", "energy_above_hull_meV_per_atom": 2, "magnetic_order": "none"}, "notes_on_the_results": {"notes": ["Every transition is moved up by 0.27 eV, which makes the least direct gap 1.47 eV, as in HSE06. The band gap in HSE06 is 1.23 eV, and without phonons nothing is absorbed between the two.", "The transition across r²SCAN+rVV10's least direct gap, at a point near k = (0, 0.58, 0), is weak: its Kane energy 2|p|²/m is 0.78 eV, as a mean over polarisations. The first transition at that point whose mean Kane energy is 1 eV or more lies 0.34 eV higher.", "The polarisations' onsets lie close together: their spread, from where one reaches 1 per μm to where all do, is 0.06 eV.", "Up to 8 eV, the mean ε₂, smoothed by 0.1 eV, has a peak of 18 at 2.6 eV.", "Light of 589 nm lies above the direct gap, so the index there is the real part of a complex one, which we haven't tested and which can change fast with the wavelength. The mean index doesn't rise from 656 nm to 486, where it is 4.60 and 4.30, so it has no Abbe number.", "Sunlight (AM1.5G) offers 38.6 mA/cm² above the band gap of 1.23 eV, of which a film 500 nm thick on a mirror, with no reflection at its front, absorbs 28.5 by direct transitions. With only the radiative loss of a perfect absorber with that gap, a film's efficiency would be 24.3%.", "The remaining notes are on the crystal's structure and ground state.", "Learned potentials relaxed some other structures of this formula and put them higher, and DFT didn't calculate them, so one may still be lower."]}, "run_times": {"this_property": ["HSE06 single point with band energies (12 atoms, 45 k-points, bands at 10 k-points): 54 s on 16 vCPUs (Intel Xeon).", "r²SCAN+rVV10 single point with independent-particle optics (12 atoms, 96 k-points, 48-point k-mesh for the optics, 158 bands, k·p interpolation between the k-points): 20 s on 16 vCPUs (AMD EPYC).", "r²SCAN+rVV10 single point with independent-particle optics (12 atoms, 96 k-points, 1 k-point for the optics, 20 empty bands): 24 s on 16 vCPUs (Intel Xeon).", "Together these used 26 vCPU-minutes."]}}